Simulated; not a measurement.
{"formula": "BaZn2AlSn", "space_group": "I4mm", "property": "orbital make-up of the electronic states", "method": {"name": "r²SCAN, with Löwdin's projections of the states", "program": "our DFT code", "known_error": "In our tests on 61 crystals, our DFT code and VASP agreed within 0.05 eV on a centre and 1 point on a share nine times in ten, but another choice of orbitals often changes a share by 10 to 60% of itself, and typically moves a centre by 0.1 eV, or by 0.3 for an early metal's d and 0.7 for a metal's p."}, "notes": ["Our DFT code projects the states on free atoms' orbitals, made orthogonal by Löwdin's method, and our own script averages over energy, so counts and shares are approximate.", "A shell's centre is the mean energy of the middle 80% of its filled states, over all its element's atoms, and its marks are the means around their 10% and 90% points. Its count includes its share of the bonds, so a formally empty shell has one too.", "In our tests against measurement (in arXiv:1505.05245 and arXiv:2007.11150), r²SCAN put the d states of Zn and Cd 1.6 to 3.2 eV too high.", "Energies are from the Fermi level, and states are counted down to −17 eV. A shell may have gaps between its marks, so its centre is a mean and needn't be a level. Weight in a distant band can pull a mark far out, and the centre too.", "Densities of states are of both spins, and are converged to about 5%, except beside narrow peaks and in dips. Those at the Fermi level are averaged over about 0.1 eV, so beside a steep edge they take in its tail.", "The rest of the states lies in shells that aren't named, such as most elements' outer s, or in no orbital, as between the atoms. Most metals' empty p shells aren't projected on, so their neighbours' counts and shares take in part of that weight.", "The empty d shell of Ba is projected on for the shares, and not for the counts.", "The d shell of Ba is wide enough to take in part of the neighbours' states, so its weight at the Fermi level can be too high.", "These states are calculated without spin–orbit coupling, which would split Ba 5p and Sn 5p."], "values": {"filled_shells": {"Ba 5p": {"electrons_per_atom": 6.0, "centre_eV": -13.46, "lower_mark_eV": -13.6, "upper_mark_eV": -12.7}, "Zn 3d": {"electrons_per_atom": 10.0, "centre_eV": -7.36, "lower_mark_eV": -7.6, "upper_mark_eV": -7.2}, "Al 3p": {"electrons_per_atom": 3.0, "centre_eV": -2.36, "lower_mark_eV": -6.9, "upper_mark_eV": -0.5}, "Sn 5s": {"electrons_per_atom": 1.6, "centre_eV": -7.34, "lower_mark_eV": -8.8, "upper_mark_eV": -3.0}, "Sn 5p": {"electrons_per_atom": 3.8, "centre_eV": -2.26, "lower_mark_eV": -5.8, "upper_mark_eV": -0.6}}, "states_at_the_fermi_level_per_eV_per_atom": 0.34, "mean_states_per_eV_per_atom_in_ranges_from_the_fermi_level": {"−1.5 to 0 eV": 0.53, "−0.3 to 0 eV": 0.37, "0 to 0.3 eV": 0.28, "0 to 1.5 eV": 0.25}, "shares_at_the_fermi_level_percent": {"Sn 5p": 30, "Al 3p": 28, "Ba 5d": 21, "Sn 5s": 2, "Zn 3d": 1, "the rest": 19}, "states_at_the_fermi_level_per_eV_per_atom_of_its_element": {"Ba 5d": 0.35, "Zn 3d": 0.012, "Al 3p": 0.47, "Sn 5s": 0.026, "Sn 5p": 0.51}}, "structure": {"cell": {"a": 4.64, "c": 11.208}, "sites": [["Ba", "2a", 0, 0, 0], ["Zn", "4b", 0, 0.5, 0.2358], ["Al", "2a", 0, 0, 0.6234], ["Sn", "2a", 0, 0, 0.3729]], "relaxed_in": "r²SCAN", "starting_structure": "a calculated one from the Open Quantum Materials Database"}, "ground_state": {"method": "r²SCAN", "program": "our DFT code", "energy_above_hull_meV_per_atom": 34, "magnetic_order": "none"}, "notes_on_the_results": {"notes": ["Within 1.5 eV of the Fermi level the density of states, per eV and atom and averaged over about 0.1 eV, is highest (0.77) at −1.30 eV. It stays above half of that from −1.68 to −0.23 eV, which reaches beyond those 1.5 eV. Within 1.5 eV of the Fermi level it is lowest (0.17) at +1.00 eV."]}, "run_times": {"this_property": ["Our DFT code, r²SCAN single point with density of states, 2 runs (5 atoms, 8×8×8 k-mesh, 15×15×15 k-mesh for the density of states): 37 to 47 s each on 4 vCPUs (AMD EPYC).", "Of these, the runs added for the analysis of the shells (methods run: r²SCAN) used 3.1 vCPU-minutes.", "Of these, the runs added for the analysis of the Fermi level (methods run: r²SCAN) used 2.5 vCPU-minutes.", "A calculation may also rest on runs that weren't added for it."]}}